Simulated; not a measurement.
{"formula": "Ge2SiAs3", "space_group": "C2/m", "property": "point defect", "of": {"defect": "O on As's site", "site": ["As", "4i", 0.3406, 0, 0.3256]}, "method": {"name": "r²SCAN+rVV10 supercell at one k-point, searched from several starting structures in PBEsol, corrected for its size, and set against HSE06's band edges", "program": "VASP 6.6.1, with our DFT code for the band edges and the permittivity, and pydefect 0.10.1 for the correction"}, "notes": ["Charges from +1 to −1 were calculated, in a supercell of 48 atoms whose images lie 9.8 Å apart. There, at one mean-value k-point, away from Γ, VASP relaxed 13 defect structures with PBEsol, and then, with r²SCAN+rVV10, the best at each charge that the defect held. A relaxation stops, often at its first step in the second functional, once it is predicted to gain under 4 meV more in the first or 8 meV in the second, and that gain is counted. One that runs out of steps may have up to 50 meV left. The size correction (after Kumagai and Oba) uses a static permittivity of 10.0 to 13.4 by axis. Of three sites it is on the one that is lowest at a charge of +1, by 0.12 and 0.60 eV in PBEsol. Its other charges were started only there, and on another site its levels may differ.", "O₂ is taken as no richer than at 1000 K and 1 bar, and all else is at 0 K.", "Only the nearest neighbours are listed, so longer bonds may be left out."], "caution": "Some of these results are doubtful; see the notes after them.", "structure": {"cell": {"a": 16.115, "b": 3.741, "c": 9.607, "beta": 104.11}, "sites": [["Ge", "4i", 0.0685, 0, 0.0895], ["Ge", "4i", 0.2598, 0, 0.7049], ["Si", "4i", 0.371, 0, 0.5799], ["As", "4i", 0.0385, 0, 0.3313], ["As", "4i", 0.3406, 0, 0.3256], ["As", "4i", 0.3428, 0, 0.9547]], "relaxed_in": "r²SCAN+rVV10", "starting_structure": "a calculated one, made by putting other elements into a structure from the Materials Project or the Crystallography Open Database and relaxing it with the learned potential PET-OMat"}, "values": {"host_band_gap_eV": 1.1, "stable_charges": [1, 0, -1], "transition_levels": [{"charges": "+1/0", "above_valence_band_eV": 0.17, "below_conduction_band_eV": 0.93}, {"charges": "0/-1", "above_valence_band_eV": 0.44, "below_conduction_band_eV": 0.66}], "formation_energy_with_fermi_level_at_valence_band_top_eV": {"+1": 2.77, "0": 2.94, "-1": 3.39}, "formation_energy_with_fermi_level_in_mid_gap_eV": 2.84, "growth_for_these_energies": {"favours_the_defect": "most", "chemical_potentials_from_elements_at_0_K_eV": {"O": -4.52, "As": -0.11}, "in_equilibrium_with": ["elemental Ge", "solid GeAs from the Materials Project", "solid GeSi₂As₃ from OQMD", "solid SiO₂ from the Materials Project"]}, "unpaired_electrons": {"+1": 0, "0": 1, "-1": 0}, "capture_of_a_carrier": {"charge_before": 0, "captures": "electron", "zero_phonon_line_eV": 0.66, "relaxation_energy_eV": 0.36, "mean_phonon_energy_meV": 25, "huang_rhys_factor": 14.6, "classical_barrier_to_nonradiative_capture_eV": 0.06, "emission_peak_if_radiative_eV": null, "emission_width_at_300_K_eV": null}}, "ground_state": {"method": "r²SCAN+rVV10", "program": "our DFT code", "energy_above_hull_meV_per_atom": 4, "magnetic_order": "none"}, "notes_on_the_results": {"notes": ["Aligned by the mean electrostatic potential, HSE06's valence-band top lies 0.11 eV below r²SCAN+rVV10's, and its conduction-band bottom 0.22 eV above r²SCAN+rVV10's, whose gap is 0.77 eV with the supercell's settings. Unless it is said below, a deep level stays put while those edges move, so its depth changes by that edge's shift.", "At a charge of +1, it has 1 Si at 1.74 Å and 2 Ge at 2.09 Å, where As had 1 Si at 2.37 Å and 2 Ge at 2.44 Å, and lies 1.1 Å off the site. At a charge of 0, with one unpaired electron and 51% of the atoms' spin on one Ge, it has 1 Si at 1.66 Å and 1 Ge at 1.90 Å, where As had 1 Si at 2.37 Å and 2 Ge at 2.44 Å (of which 1 Ge is now 2.71 Å away), and lies 1.0 Å off the site. At a charge of −1, it has 1 Si at 1.64 Å and 1 Ge at 1.88 Å, where As had 1 Si at 2.37 Å and 2 Ge at 2.44 Å (of which 1 Ge is now 2.75 Å away), and lies 1.1 Å off the site.", "These energies put the crystal 4 meV per atom above its competing phases of other formulas, which is within the functional's error, so it is taken as level with them, which narrows the chemical potentials' range or fixes them.", "At a charge of 0 the defect can capture an electron from the conduction-band bottom, which frees 0.66 eV. The atoms then move, by 4.2 amu^½ Å in mass-weighted distance, and give 0.36 eV to phonons, so the emission peaks at 0.30 eV. By the forces that set off that motion, the phonons' mean energy is 25 meV, and so the Huang–Rhys factor is 15. That makes the band 0.22 eV wide at half its height in the cold, and 0.33 eV at 300 K. The two states' parabolas cross 0.06 eV up, which is the classical barrier to capture without light. Any error in HSE06's gap passes into these energies. Stiff modes rule the phonons' mean energy, so the Huang–Rhys factor is a lower bound. By these energies so much of what the capture frees goes to phonons that it would hardly give light, so its peak and width are only for information. In our tests in GaN, this method's emission peaks were 0.15 to 0.9 eV too low.", "The remaining notes are on the crystal's structure and ground state.", "At its size, the gap in r²SCAN+rVV10 is typically 20 to 40% too narrow, by our tests, and can be under half the real one."], "on_the_method": {"known_error": "Twenty donors' levels were 0.15 eV from measured ones on average, but the seven deeper than 0.1 eV were 0.4 off and the worst 1.4; formation energies were 0.5 eV off for Schottky and Frenkel pairs, nearly all in halides, and a like calculation of neutral oxygen vacancies was 0.8 eV off."}}, "run_times": {"this_property": ["Our DFT code, r²SCAN single point, 2 runs (12 atoms): 9 s (36 k-points) and 20 s (144 k-points) on 4 vCPUs (AMD EPYC).", "Our DFT code, r²SCAN single point with band energies (12 atoms, 96 k-points, bands at 140 k-points): 13 s on 16 vCPUs (AMD EPYC).", "Our DFT code, r²SCAN single point with band energies, 2 runs (12 atoms, 96 k-points): 17 s (bands at 14 k-points) and 18 s (bands at 15 k-points) on 4 vCPUs (AMD EPYC).", "Our DFT code, HSE06 single point with band energies (12 atoms, 60 k-points, bands at 6 k-points): 4.5 min on 16 vCPUs (Intel Xeon).", "Our DFT code, r²SCAN single point with band energies (12 atoms, 81 k-points, bands at 4 k-points): 16 s on 4 vCPUs (Intel Xeon).", "Our DFT code, r²SCAN DFPT Γ-point phonons, permittivity and Born charges with their ground state (12 atoms, 96 k-points, 432-point k-mesh for the density and further k-points of its own for the field's response): 5.2 min on 16 vCPUs (Intel Xeon).", "pydefect, finite-size charge corrections, 14 runs: 2 to 3 s each on 4 vCPUs (AMD EPYC), summing to 34 s.", "Its runs, timed or not, include those on the perfect crystal, and any on an element, but not those behind its hull of competing phases."]}}